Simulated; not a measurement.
{"formula": "LuTaO4", "space_group": "P2/c", "property": "vacancy", "of": {"defect": "Ta vacancy", "charge": 0}, "method": {"name": "r²SCAN supercell, relaxed in a fixed cell", "program": "dft", "known_error": "In 25 pure metals the vacancy's energy was 0.3 eV from the measured one on average and up to 1.1 eV off, and five vacancies other than O's in compounds with a gap were 0.2 to 1.1 eV too low; no alloy or metallic compound was checked, and of magnetic compounds only two oxides, whose O vacancies were 0.3 and 0.9 eV too high."}, "notes": ["It is in a supercell of 96 atoms that repeats every 10.9 Å.", "In the compound the chemical potential of Ta is at most its element's, and wherever it is lower, the vacancy costs less by as much.", "Only the neutral defect was calculated, though in a crystal with a gap a charged one may cost less.", "The values leave out spin–orbit coupling.", "The remaining notes are on the crystal's structure and ground state.", "In a wide-gap oxide of Ti, V, Nb, Ta, Mo or W, the gap in r²SCAN is typically 0 to 15% below the measured edge of absorption, by our tests.", "With spin–orbit coupling a gap in r²SCAN is usually too narrow, so it needn't be nearer the real one than the gap without."], "caution": "Some of these results are doubtful; see the notes after them.", "structure": {"cell": {"a": 5.054, "b": 5.426, "c": 5.232, "beta": 96.04}, "sites": [["Lu", "2e", 0, 0.231, 0.25], ["Ta", "2f", 0.5, 0.6968, 0.25], ["O", "4g", 0.2476, 0.0832, 0.595], ["O", "4g", 0.2669, 0.4328, -0.001]], "relaxed_in": "r²SCAN", "starting_structure": "a calculated one from the Materials Project"}, "values": {"formation_energy_with_its_atom_put_in_its_element_eV": 14.8, "the_same_with_no_atom_moved_eV": 18.95, "element_as": "bcc Ta (space group Im-3m)", "change_of_net_moment_muB": 1.0}, "ground_state": {"method": "r²SCAN", "program": "dft", "energy_above_hull_meV_per_atom": 0, "magnetic_order": "none"}, "notes_on_the_results": {"notes": ["Relaxing moves the nearest atoms: 6 O by between 1.17 Å inwards and 0.31 Å outwards. That counts only the distance from the site, and the whole move is up to 2.04 Å. The distances that shorten by 0.4 Å or more, to under 3.6 Å, are 1 O–O from 2.88 to 1.30 Å, 1 O–O from 3.18 to 1.40 Å, 1 Lu–O from 4.45 to 3.28 Å, 1 Lu–O from 4.91 to 3.37 Å, 1 Lu–O from 4.17 to 3.39 Å, 1 Lu–O from 5.32 to 3.41 Å and 5 more, which may include new bonds.", "The crystal's gap in r²SCAN is 4.63 eV, and the vacancy leaves 4.0 electrons in it, about 0.4 eV above the valence band, and 1.0 empty states in it, about 1.4 eV above the valence band.", "Many real oxides, nitrides and halides trap a hole on one or two anions beside a cation's vacancy, and a functional without exact exchange tends to spread it. So such a vacancy's empty levels may lie much deeper in the gap, and nothing here shows that it is a shallow acceptor.", "A learned potential (PET-OMat) gave DFT its first guess. It also pushed the atoms around this vacancy to look for other minima, and the lowest that it reached in that way led DFT to the form that counts. Such a search can miss a still lower one. Six further starting structures for DFT had a new bond or two between the vacancy's anions. Those gave no clearly lower form. Also relaxed: the same site from a starting structure with bonded anions, 0.30 eV higher (its largest move is O's 1.70 Å, its shortest new contact is O–O at 1.27 Å and its highest filled level lies about 0.6 eV above the valence band); the same site from a starting structure with bonded anions, 1.39 eV higher (its largest move is O's 1.57 Å, its shortest new contact is O–O at 1.43 Å and its highest filled level lies about 0.7 eV above the valence band); the same site from a starting structure with bonded anions, 1.67 eV higher (its largest move is O's 1.75 Å, its shortest new contact is O–O at 1.27 Å and its highest filled level lies about 0.4 eV above the valence band); the same site from a starting structure with bonded anions, 2.61 eV higher; the same site from a starting structure with bonded anions, 3.09 eV higher; the same site from the undistorted crystal, 3.43 eV higher; the same site from a starting structure with bonded anions, 3.76 eV higher."]}, "run_times": {"this_property": ["The learned potential PET-OMat, relaxations of a supercell with a vacancy (95 atoms, 1 defect position): 80 s on 16 vCPUs (Intel Xeon).", "r²SCAN relaxation in a fixed cell, 17 runs (9 k-points): from 61 s (96 atoms, 5 steps) to 5.3 min (95 atoms, spin-polarised, 9 steps) on 16 vCPUs, summing to 56 min.", "r²SCAN single point, 17 runs (95 atoms, spin-polarised): from 69 s to 3.8 min (both of those: 9 k-points) on 16 vCPUs, summing to 33 min.", "r²SCAN single point, 2 runs (12 atoms): 10 s (72 k-points) and 13 s (128 k-points) on 4 vCPUs (AMD EPYC).", "Together these used 24 vCPU-hours.", "Its runs, timed or not, include those on the perfect crystal, but not any shared ones behind its element's energy."]}}